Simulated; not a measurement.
{"material": "NbCo₂Ga on β-Ga₂O₃(100)", "family": "contacts to zinc oxide and gallium oxide", "design": {"semiconductor": "beta-Ga2O3", "face": "(100)", "contact": "NbCo2Ga"}, "name": "NbCo₂Ga on β-Ga₂O₃(100)", "semiconductor": "beta-Ga2O3", "semiconductor_face": "(100)", "contact": "NbCo2Ga", "contact_structure": "relaxed from COD 1524143", "contact_space_group": "Fm-3m", "spin": "collinear, started from parallel moments", "terminating_element": null, "segregated_element": null, "method": "Periodic cells of alternating semiconductor and contact, each with two interfaces and its own orientation of the contact, which takes the strain. The learned potential PET-MAD chose each cell's endings and arrangement. The DFT code then relaxed all but the semiconductor's middle in r²SCAN (PAW, 480 eV). A barrier joins r²SCAN's Fermi level to the bulk's HSE06 band edges through the electrostatic potential in that middle. It and the interface energy are means of the cell's two interfaces. The interface energy is against the bulk semiconductor and the strained contact, whose strain energy is r²SCAN's, at the chemical potentials given, which are in the middle of any range that is left free, and against the pure element for any added atoms. What any stress in that crystal adds to their difference is taken out. The comparison with measurements doesn't test that strain energy. The interface energy with no reservoir has each cell at the potentials that favour it least, of those that the two crystals allow. A relaxation has settled once its forces are under 0.12 eV/Å and the next step promises under 0.03 eV, or once they are under 0.35 eV/Å and two steps have gained under 0.03 eV.", "check_against_measurements": {"summary": "This method failed its comparison with measurements on such contacts. Against published electron barriers of 28 contacts on ZnO and β-Ga₂O₃, it was 0.57 eV off (root mean square), and 0.28 eV too low on average. The difference between two contacts was 0.75 eV off, which is worse than the 0.25 eV of predicting none, as it makes barriers vary with the metal far more than measured ones do. Compounds and interface energies are unchecked. That comparison came before the search was made to favour stoichiometric faces, and a rerun of most of its cases was still worse than predicting none. The calculated gaps of ZnO and β-Ga₂O₃ are only 2.50 and 4.19 eV, against a measured 3.35 (as quoted in Allen's thesis, University of Canterbury, 2008) and 4.88 (as quoted by Mock et al., Physical Review B 96, 245205, 2017), so hole barriers are probably too low. So these values are this method's, and aren't known to be a real contact's.", "properties": {}}, "notes": ["with one cell, the barrier is that of the arrangement found, and another search could give a different one", "every interface is clean and at 0 K; the search lets the outer 3 to 4 Å of each crystal mix, which for a reactive metal can take up most or all of the contact, as that may be only 11 Å thick", "the search is short and can miss the lowest arrangement, and the barriers have no image lowering or band bending", "the k-mesh is shifted to leave out the zone's centre, so states at a band's very edge aren't sampled; a negative barrier means that the Fermi level lies in the band, and its size is rough", "in choosing the cells, any more or less O than a stoichiometric face has was priced at whichever end of the semiconductor's range of chemical potentials favours it least"], "caution": "Some of these results are doubtful; see the notes after them.", "electron_barrier_eV": 0.83, "hole_barrier_eV": 3.35, "hse06_band_gap_eV": 4.19, "interface_energy_J_per_m2": 1.6, "interface_energy_with_no_reservoir_J_per_m2": null, "values_are": "means over the cells", "cells_without_a_result": 0, "barrier_standard_error_eV": 0.27, "barrier_standard_error_is": "from the 0.27 eV by which such a contact's cells usually scatter", "chemical_potentials_against_the_elements_eV": {"Ga": -0.48, "O": -3.16, "Nb": -0.48, "Co": -0.24}, "cells": [{"contact_face": "(100)", "contact_strains_percent": [2.6, -1.9], "area_angstrom2": 35.3, "formula": "Co16Ga37Nb9O44", "electron_barrier_eV": 0.83, "hole_barrier_eV": 3.35, "interface_energy_J_per_m2": 1.6, "rough_electron_barriers_at_the_semiconductors_upper_and_lower_faces_from_the_field_in_its_middle_eV": [0.72, 0.94], "k_mesh": [6, 4, 1], "largest_force_eV_per_angstrom": 0.156, "relaxation_settled": true, "thickest_mixed_layer_angstrom": 0.6, "contact_atoms": 34, "contact_atoms_over_3.6_angstrom_from_the_semiconductors": 23, "structure_from_the_learned_potential": {"lattice_angstrom": [[0.0, 5.808, 0.0], [-6.077, 0.0, 0.0], [-0.048, 0.06, 35.233]], "species": ["Ga", "Ga", "Nb", "Nb", "Co", "Co", "Co", "Co", "Nb", "Nb", "Ga", "Ga", "O", "O", "O", "O", "Ga", "Ga", "Ga", "O", "O", "O", "O", "Ga", "Ga", "Ga", "Ga", "O", "O", "O", "O", "O", "O", "O", "O", "Ga", "Ga", "Ga", "Ga", "O", "O", "O", "O", "Ga", "Ga", "Ga", "Ga", "O", "O", "O", "O", "O", "O", "O", "O", "Ga", "Ga", "Ga", "Ga", "O", "O", "O", "O", "Ga", "Ga", "Ga", "Ga", "O", "O", "O", "O", "O", "O", "O", "O", "Ga", "Ga", "Ga", "Ga", "O", "O", "O", "O", "Nb", "Ga", "Ga", "Co", "Co", "Co", "Co", "Ga", "Nb", "Nb", "Ga", "Co", "Co", "Co", "Co", "Ga", "Ga", "Nb", "Nb", "Co", "Co", "Co", "Co"], "cartesian_positions_angstrom": [[-1.488, 1.43, -15.986], [-4.511, 4.335, -15.984], [-1.433, 4.228, -15.92], [-4.446, 1.336, -15.916], [-5.885, 2.806, -14.505], [-2.847, 5.702, -14.472], [-0.131, 0.091, -14.417], [-3.176, 3.026, -14.353], [-1.55, 1.541, -13.137], [-4.603, 4.486, -13.121], [-4.513, 1.427, -13.106], [-1.427, 4.312, -13.093], [-1.688, 1.43, -11.221], [-4.391, 4.458, -11.197], [-4.376, 1.628, -11.187], [-1.706, 4.253, -11.172], [-3.062, 2.958, -10.703], [-1.528, 5.738, -10.05], [-4.549, 0.166, -10.036], [-0.003, 0.036, -9.088], [-3.035, 0.065, -9.028], [-6.07, 2.88, -8.895], [-3.041, 2.914, -8.883], [-1.454, 2.924, -7.862], [-4.619, 2.946, -7.848], [-0.001, 5.759, -7.044], [-3.037, 5.759, -7.027], [-1.523, 4.562, -7.022], [-4.552, 4.569, -6.998], [-4.546, 1.337, -6.893], [-1.528, 1.332, -6.887], [-3.036, 0.156, -5.046], [-0.001, 0.154, -5.056], [-3.038, 2.77, -4.931], [0.0, 2.77, -4.931], [-1.519, 1.561, -4.864], [-4.557, 1.561, -4.864], [-3.038, 4.38, -4.054], [0.0, 4.38, -4.054], [-1.519, 4.423, -3.02], [-4.557, 4.423, -3.02], [-1.519, 1.426, -2.931], [-4.557, 1.426, -2.931], [0.0, 1.469, -1.897], [-3.038, 1.469, -1.897], [-1.519, 4.288, -1.087], [-4.557, 4.288, -1.087], [0.0, 3.079, -1.02], [-3.038, 3.079, -1.02], [0.0, 5.69, -0.913], [-3.038, 5.69, -0.913], [-1.519, 4.504, 0.913], [-4.557, 4.504, 0.913], [-1.519, 1.308, 1.02], [-4.557, 1.308, 1.02], [0.0, 0.099, 1.087], [-3.038, 0.099, 1.087], [-1.519, 2.918, 1.897], [-4.557, 2.918, 1.897], [0.0, 2.961, 2.931], [-3.038, 2.961, 2.931], [0.0, 5.772, 3.02], [-3.038, 5.772, 3.02], [-4.557, 0.006, 4.054], [-1.519, 0.006, 4.054], [0.0, 2.826, 4.864], [-3.038, 2.826, 4.864], [-4.557, 1.616, 4.931], [-1.519, 1.616, 4.931], [-4.549, 4.231, 5.067], [-1.527, 4.231, 5.066], [-6.075, 3.038, 6.872], [-3.04, 3.04, 6.904], [-6.076, 5.641, 6.944], [-3.042, 5.641, 7.006], [-1.53, 4.435, 7.054], [-4.551, 4.432, 7.064], [-6.074, 1.441, 7.78], [-3.035, 1.45, 7.844], [-1.499, 1.469, 8.865], [-4.572, 1.466, 8.871], [-1.418, 4.318, 9.014], [-4.668, 4.316, 9.034], [-0.016, 4.332, 10.146], [-1.525, 1.441, 10.761], [-4.533, 1.437, 10.76], [-0.026, 0.056, 12.114], [-0.015, 2.82, 12.121], [-2.993, 0.094, 12.202], [-3.004, 2.778, 12.204], [-4.527, 4.349, 13.393], [-1.509, 4.34, 13.449], [-4.491, 1.432, 13.559], [-1.494, 1.448, 13.614], [-2.973, 5.74, 15.023], [-6.035, 2.918, 14.97], [-6.088, 5.782, 14.972], [-3.03, 2.964, 15.02], [-4.52, 1.419, 16.409], [-1.458, 4.326, 16.418], [-1.5, 1.47, 16.418], [-4.55, 4.373, 16.38], [-3.084, 2.92, 17.823], [-6.115, 5.829, 17.862], [-5.958, 2.84, 17.857], [-2.933, 5.746, 17.836]]}, "structure_relaxed_in_r2scan": {"lattice_angstrom": [[0.0, 5.808, 0.0], [-6.077, 0.0, 0.0], [0.079, -0.065, 35.378]], "species": ["Ga", "Ga", "Nb", "Nb", "Co", "Co", "Co", "Co", "Nb", "Nb", "Ga", "Ga", "O", "O", "O", "O", "Ga", "Ga", "Ga", "O", "O", "O", "O", "Ga", "Ga", "Ga", "Ga", "O", "O", "O", "O", "O", "O", "O", "O", "Ga", "Ga", "Ga", "Ga", "O", "O", "O", "O", "Ga", "Ga", "Ga", "Ga", "O", "O", "O", "O", "O", "O", "O", "O", "Ga", "Ga", "Ga", "Ga", "O", "O", "O", "O", "Ga", "Ga", "Ga", "Ga", "O", "O", "O", "O", "O", "O", "O", "O", "Ga", "Ga", "Ga", "Ga", "O", "O", "O", "O", "Nb", "Ga", "Ga", "Co", "Co", "Co", "Co", "Ga", "Nb", "Nb", "Ga", "Co", "Co", "Co", "Co", "Ga", "Ga", "Nb", "Nb", "Co", "Co", "Co", "Co"], "cartesian_positions_angstrom": [[-1.526, 1.503, -16.012], [-4.564, 4.406, -16.015], [-1.528, 4.411, -16.026], [-4.567, 1.506, -16.026], [-6.087, 2.955, -14.454], [-3.052, 5.857, -14.457], [0.005, 0.042, -14.433], [-3.036, 2.948, -14.436], [-1.515, 1.483, -13.091], [-4.566, 4.409, -13.086], [-4.573, 1.502, -13.096], [-1.513, 4.4, -13.091], [-1.659, 1.456, -11.16], [-4.42, 4.444, -11.153], [-4.355, 1.627, -11.17], [-1.723, 4.273, -11.158], [-3.039, 2.948, -10.698], [-1.533, 5.747, -10.032], [-4.552, 0.161, -10.037], [-0.001, 0.036, -9.062], [-3.043, 0.069, -9.004], [-6.069, 2.906, -8.879], [-3.036, 2.935, -8.863], [-1.454, 2.946, -7.856], [-4.612, 2.966, -7.849], [0.002, 5.774, -7.049], [-3.034, 5.774, -7.03], [-1.519, 4.574, -6.988], [-4.55, 4.58, -6.966], [-4.544, 1.357, -6.876], [-1.525, 1.355, -6.87], [-3.038, 0.162, -5.026], [-0.002, 0.16, -5.036], [-3.038, 2.77, -4.931], [0.0, 2.77, -4.931], [-1.519, 1.561, -4.864], [-4.557, 1.561, -4.864], [-3.038, 4.38, -4.054], [0.0, 4.38, -4.054], [-1.519, 4.423, -3.02], [-4.557, 4.423, -3.02], [-1.519, 1.426, -2.931], [-4.557, 1.426, -2.931], [0.0, 1.469, -1.897], [-3.038, 1.469, -1.897], [-1.519, 4.288, -1.087], [-4.557, 4.288, -1.087], [0.0, 3.079, -1.02], [-3.038, 3.079, -1.02], [0.0, 5.69, -0.913], [-3.038, 5.69, -0.913], [-1.519, 4.504, 0.913], [-4.557, 4.504, 0.913], [-1.519, 1.308, 1.02], [-4.557, 1.308, 1.02], [0.0, 0.099, 1.087], [-3.038, 0.099, 1.087], [-1.519, 2.918, 1.897], [-4.557, 2.918, 1.897], [0.0, 2.961, 2.931], [-3.038, 2.961, 2.931], [0.0, 5.772, 3.02], [-3.038, 5.772, 3.02], [-4.557, 0.006, 4.054], [-1.519, 0.006, 4.054], [0.0, 2.826, 4.864], [-3.038, 2.826, 4.864], [-4.557, 1.616, 4.931], [-1.519, 1.616, 4.931], [-4.55, 4.226, 5.047], [-1.525, 4.227, 5.049], [-6.073, 3.027, 6.851], [-3.038, 3.031, 6.882], [-6.073, 5.638, 6.906], [-3.042, 5.642, 6.961], [-1.532, 4.432, 7.066], [-4.547, 4.426, 7.077], [-6.058, 1.428, 7.762], [-3.02, 1.439, 7.83], [-1.486, 1.464, 8.837], [-4.553, 1.464, 8.852], [-1.472, 4.318, 9.002], [-4.664, 4.318, 9.017], [-0.039, 4.334, 10.126], [-1.419, 1.438, 10.74], [-4.588, 1.44, 10.737], [-0.001, 0.008, 12.064], [-0.002, 2.868, 12.066], [-2.942, -0.039, 11.972], [-2.94, 2.915, 11.978], [-4.493, 4.342, 13.409], [-1.462, 4.343, 13.478], [-4.456, 1.438, 13.449], [-1.465, 1.438, 13.541], [-2.98, 5.795, 14.956], [-5.995, 2.897, 14.947], [-5.993, 5.788, 14.947], [-2.977, 2.89, 14.956], [-4.494, 1.44, 16.415], [-1.448, 4.344, 16.417], [-1.444, 1.438, 16.418], [-4.488, 4.342, 16.406], [-2.965, 2.89, 17.925], [-6.002, 5.793, 17.921], [-6.01, 2.894, 17.923], [-2.971, 5.798, 17.923]]}}], "notes_on_the_results": {"why_null": "Values of interface_energy_with_no_reservoir_J_per_m2 that aren't known to be sound are left out.", "notes": ["the search could add or remove atoms at the chemical potentials given, as if from a reservoir, and the interface energy includes what that gained", "the valence edge is the highest level on the k-mesh, without spin–orbit coupling, so the gap and the hole barrier may be a little over this method's converged values", "the learned potential has no spin; in r²SCAN the moments were started parallel, and some may have turned over; no other start was tried, though another order may lie lower, and the real crystal may be antiferromagnetic or nonmagnetic"]}, "run_times": ["structure search with the learned potential PET-MAD (106 atoms): 561 s on 16 vCPUs (AMD EPYC).", "r²SCAN relaxation (106 atoms): 1,072 s on 16 vCPUs (AMD EPYC).", "r²SCAN single point (106 atoms): 1,997 s on 16 vCPUs (Intel Xeon).", "r²SCAN relaxation of the bulk contact, strained and unstrained, in the DFT code (4 atoms): 445 s on 4 vCPUs (Intel Xeon)."]}